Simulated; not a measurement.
{"formula": "Sc2Mn2Ge2C", "space_group": "C2/m", "property": "altermagnetism and spin splitting", "method": {"name": "r²SCAN", "program": "dft", "known_error": "Its classing of a given order agreed with a second analysis for all 137 antiferromagnets in our tests, so it is as sure as the calculated order and structure."}, "notes": ["In the calculated order, spins are opposed in all of the Mn–Mn pairs at 2.63 Å and in none at 3.63 Å. The real crystal's pattern can be another.", "The remaining notes are on the crystal's structure and ground state.", "r²SCAN can give a metal moments that are too large, or that the real one lacks, and can choose the wrong order."], "caution": "The crystal's structure or ground state is in some doubt; see the notes after the results.", "structure": {"cell": {"a": 10.614, "b": 3.628, "c": 6.794, "beta": 125.15}, "sites": [["Sc", "4i", 0.439, 0, 0.7258], ["Mn", "4i", 0.1994, 0, 0.0785], ["Ge", "4i", 0.1431, 0, 0.6587], ["C", "2a", 0, 0, 0]], "relaxed_in": "r²SCAN", "starting_structure": "a calculated one from the Open Quantum Materials Database"}, "values": {"is_altermagnet": false, "largest_spin_moment_within_a_sphere_μB": 2.41}, "ground_state": {"method": "r²SCAN", "program": "dft", "energy_above_hull_meV_per_atom": 37, "magnetic_order": "antiferromagnetic"}, "notes_on_the_results": {"notes": ["It isn't an altermagnet, since an inversion takes one spin's atoms to the other's, which makes the two spins' bands the same at every k-point. None of the orders that were searched is one.", "The remaining notes are on the crystal's structure and ground state.", "The crystal lies 37 meV per atom above another structure of this formula, one from Alexandria in space group I4/mmm."]}}